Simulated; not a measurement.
{"formula": "BaPdIn5", "space_group": "P4/mmm", "property": "electric field gradients and quadrupole couplings", "method": {"name": "r²SCAN", "program": "dft", "known_error": "In our tests on 74 crystals, 83 quadrupole couplings of various elements lay typically 10% from the measured ones, and within 25% four times in five, though small ones can be far off."}, "notes": ["The gradients are for atoms at rest. Vzz is the tensor's principal value of largest size. A coupling is the size of eQVzz/h, for the isotope's tabulated quadrupole moment Q (Stone, IAEA, INDC(NDS)-0833, 2021). A site's number counts its element's sites in the structure's order.", "Spin–orbit coupling is left out, which can move the gradients at and beside In. In our tests it moved some heavy elements' by next to nothing, and Bi's in Bi₂Se₃ by over half."], "caution": "Some of these results are doubtful; see the notes after them.", "structure": {"cell": {"a": 4.853, "c": 7.897}, "sites": [["Ba", "1a", 0, 0, 0], ["Pd", "1b", 0, 0, 0.5], ["In", "1c", 0.5, 0.5, 0], ["In", "4i", 0, 0.5, 0.3114]], "relaxed_in": "r²SCAN", "starting_structure": "a calculated one from the Alexandria database"}, "values": {"sites": {"Ba": {"Vzz_1e21_V_per_m2": 2.31, "asymmetry": 0.0, "isotope": "137Ba", "quadrupole_coupling_size_MHz": 13.2, "highest_NQR_line_MHz": 6.59}, "Pd": {"Vzz_1e21_V_per_m2": null}, "In1": {"Vzz_1e21_V_per_m2": 4.14, "asymmetry": 0.0, "Vzz_axis": "along c", "isotope": "115In", "quadrupole_coupling_size_MHz": 77.3, "highest_NQR_line_MHz": 12.9}, "In2": {"Vzz_1e21_V_per_m2": 16.7, "asymmetry": 0.13, "Vzz_axis": "at right angles to c", "isotope": "115In", "quadrupole_coupling_size_MHz": 311, "highest_NQR_line_MHz": 51.8}}}, "ground_state": {"method": "r²SCAN", "program": "dft", "energy_above_hull_meV_per_atom": 116, "magnetic_order": "none"}, "notes_on_the_results": {"notes": ["In 10²¹ V/m², Vzz comes out as −0.93 (asymmetry 0.00) at Pd. That isn't given as a value, since it changes much with the k-points.", "By Löwdin's projections, In1's p orbital along the axis of Vzz holds 0.58 electrons, and the two across it 0.61 each on average; In2's p orbital along the axis of Vzz holds 0.47 electrons, and the two across it 0.68 each on average. These counts move charge from anions to cations, so they compare only between sites with like neighbours, and to about 0.03 electron. In our tests such counts followed large changes of a gradient, but not always those of about 10%.", "At Ba, a coarser mesh of k-points may change the gradient by up to a quarter, or by 0.04 × 10²¹ V/m² where it is small."]}, "run_times": {"this_property": ["r²SCAN single point with electric field gradients (7 atoms, 2,016 k-points): 13 s on 16 vCPUs (AMD EPYC).", "r²SCAN single point with electric field gradients (7 atoms, 968 k-points): 20 s on 4 vCPUs (AMD EPYC).", "r²SCAN single point (7 atoms, 490 k-points): 22 s on 4 vCPUs (AMD EPYC).", "Together these used 6.3 vCPU-minutes."]}}